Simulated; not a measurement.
{"film": "CuAl2", "face": "θ-CuAl₂(001)", "precursor": "Cu(P(CH3)3)Cp", "co_reactants": ["Al(CH3)3", "H2"], "abbreviations": {"CpH": "cyclopentadiene, C5H6", "Cp": "cyclopentadienyl, C5H5"}, "about": "A calculated cycle of thermal atomic layer deposition (ALD), in growth on one face of the film itself, so it says nothing of nucleation on another material. Its values are calculated, and use a measurement only where they say so. The precursor and the process may never have been tried, and volatility wasn't calculated. * marks an adsorbed species, (g) a gas and (s) a solid. Formulas show which atoms are joined, and no multiple bonds.", "caveat": "In rev-vdW-DF2's tests of this slab with Cl, CO and an adatom, a finer k-mesh than the energies' moved an energy of adsorption by up to 0.07 eV (5.8%), a wider cell (where the site was the same) by 0.02 eV (1.8%), and more held layers by 0.10 eV (8.0%), where the percentages are of those energies' mean size. The film is taken to be this form of the crystal, though it may grow in another, or be amorphous.", "series": ["Thermal ALD on θ-CuAl₂(001) with Al(CH3)3 and then H2, in which the metal's precursor changes", "Thermal ALD on θ-CuAl₂(001) from Cu(P(CH3)3)Cp, in which the co-reactant changes", "Thermal ALD from Cu(P(CH3)3)Cp and Al(CH3)3 and then H2, in which the film or its face changes"], "conditions": "Cu(P(CH3)3)Cp at 10 Pa for 2 s, then Al(CH3)3 at 100 Pa for 10 s, then H2 at 100 Pa for 10 s, each followed by 5 s in vacuum. Single Al(CH3)3 units are in equilibrium with larger molecules, which are taken to land as such units with no barrier.", "method": {"slab": "The slab was cut from the crystal at rev-vdW-DF2's lattice (a = 6.044, c = 4.870 Å), and is 7.1 Å thick, with its lowest 55% of atoms held and Al outermost. In rev-vdW-DF2 it had the lowest surface energy of 29 endings of 9 low-index faces that aren't polar, each in its smallest cell, at chemical potentials midway between those of the film's equilibria with its two neighbouring solids.", "dft": "Plane-wave PAW DFT in our DFT code. Each adsorbed fragment and each step was calculated alone on a slab about 11 to 14 Å wide. Learned potentials proposed poses and paths, and rev-vdW-DF2 gave the structures and the adsorbates' harmonic vibrations. r²SCAN+rVV10, optB88-vdW and RPBE are single points on those. optB88-vdW is close kin to rev-vdW-DF2, so their agreement shows little. RPBE has no dispersion, and can leave a molecule unbound on those structures, which acts as a false barrier to its landing, so its kinetics means little for bulky precursors.", "network": "The steps were listed by rule: the loss of each ligand, the scissions of small fragments, chosen transfers of H and of ligands, and the ways to volatile products. A step outside that list may be faster. A metal complex or silane that any of our cycles doses is taken only in the pose in which it lands, even where a step makes it on the face. Some have a form that is lower by 0.2 to about 2 eV, so such a step can be far too slow. A larger ligand breaks down only by the one or two routes that a rough search with the learned potential PET-MAD found easiest, and takes H in one order. That choice matters: for one Ru precursor, adding other cycles' carbon fragments cut the growth 7 to 600 times, and the precursor's own deposition thousands of times. The co-reactant by itself runs on all this cycle's steps, which depend on the precursor's ligands, so its own deposit, and whether growth counts as self-limited, can differ greatly between cycles on one face.", "rates": "Harmonic transition-state theory, on the adsorbates' own modes less a saddle's lowest, with those under 50 cm⁻¹ raised to that, and ideal gases with their full entropy. There's no tunnelling, and equivalent paths count once. Diffusion and a molecule's landing in its adsorbed state are assumed to have no barrier. An atom joins or leaves a solid, with no barrier, as a bare adatom. On a flat face a lone one usually lies well above the solid, so the last ligand may leave more easily at a real step or island. A metal atom can also do so with one of the face's O, as at a kink, and in a further run with one halogen. Either can give etching, which may or may not be real. Where DFT's layers of a compound film's own elements, or of Al or Zn, gather into islands, atoms also pass straight between those and the solids, which can speed etching as well as growth, though a step's values are a lone adatom's. Other atoms first have to leave theirs.", "simulation": "Our own mean-field rate equations, with 15 sites a nm² and nothing fitted to measurements, ran from the clean face for up to 100 cycles. Residues can go on building up for thousands, so even a growth that isn't marked as still changing may later fall, or stop. By-products never return, one with a metal, Si or B but no C or H leaves no faster than its vapour pressure in that functional allows (where it isn't also a reactant, and the calculated solids and 100 Pa of O2 can make it up; RPBE's is often many powers of ten above the others', and can give false etching), and the face keeps its structure. In a cycle, residues stay on top and block the face, and a solid that their chemical potentials favour is only noted. The precursor was also run by itself, on the steps that all its cycles on this face share, and once more with its metal's carbides, nitrides, oxides and phosphides free to grow and one atomic layer of the film within reach. Any carbon of its own can also become graphite, with no barrier, in a third such run, and in no other. In those three its own O, and its N except on a nitride, are crowded as its other fragments are. No other solid has a surface of its own, so the model can miss the growth of an oxide that ends a real window. The cycles ended sooner only where they repeated exactly, or were very slow to integrate. Any others are marked as still changing if their deposit varied by over 5% plus 0.005 atoms a nm² in the last 30, unless they swing. A swing's mean can depend on the time steps. The metal and each calculated compound of the film's two elements can grow, with no barrier to nucleation or to mixing, though a bare metal atom reaches a compound only through its pure solid, and one atomic layer of the earlier film can react in each cycle, or in the whole of a reactant's run by itself. Many windows rest on that depth. Bare foreign adatoms that are under 1e-20 a site name no solid, unless the face also holds islands of them, or bare carbon chains.", "crowding": "A fragment's binding weakens as in DFT's layers of it, or of one with the same two or more atoms other than H, and steeply beyond the densest, which a small cell can make too sharp for a large ligand. Any other, and NH3, is raised by the layer's spreading pressure times its van der Waals footprint, and if it's volatile by at most its binding. Any attraction in DFT's layers is left out, unless single atoms gather into islands. A gas with a calculated vapour pressure counts as volatile above 1e-4 Pa, a sharp switch that can itself start or stop the growth. Only this cycle's own layers lend their curves, so another cycle on this face may crowd the same fragment differently. A molecule that may lie on top of the layer takes almost no room, so one that evaporates slowly can pile up past a layer. A metal complex's saddle is raised as its reactants are, and any other by the mean of its two sides. There are no hydrogen bonds between unlike species, so NH3 and H2O are hindered too much. In 5678 of our rev-vdW-DF2 calculations of a fragment or a saddle in a layer of another, made after this rule was chosen, the mean rise was 0.52 eV, and 0.80 eV by this rule, whose mean error was 0.50 eV (77% of the rises' mean size). 40% of those layers were of O, CO, Cl or F, and 75% on pure metals. A full layer can jam, since a step's products need their whole size in it, which can give a false lack of growth. Growth can be very sensitive to those sizes: making one residue 7% smaller cut one cycle's a hundredfold, and giving fragments that differ only in H their own sizes, in place of one, moved some onsets by over 200 K, in several functionals alike. The model also assumes that H crowds only H, that bare metal atoms crowd only each other, that a co-reactant's own O, N, halogen, Si, B, Al or Zn species crowd only each other (but for O beside a halide or oxide precursor), and that all the rest crowd each other. In DFT's layers those groups do crowd each other. The assumption stands in for a real layer's defects and for reactions on top of it, so the groups' amounts can add up to more than a real face holds. One further run has a single group. Where a layer was calculated in two cells, and its lone fragment binds more strongly in the wider one than in the narrower, that gain is left out, as is any smaller repulsion."}, "checks_against_measurements": ["This model missed our pass mark against published processes (70% of each outcome right, and temperatures within 50 K, better than guessing their median and 75% in order). So did an earlier version, whose cases guided its changes. It ran at its own doses, on flat faces, and is fitted to no case, but wasn't built blind to any. Growth counted, self-limited or not, at any temperature that the paper tried, unless one foreign solid stayed favoured. The figures are rev-vdW-DF2's. Its new cases are too few for a pass. Of 6 processes that grew the metal, it grew it in 3, but all of those are just old cases with one more dose. In 6 that grew an oxide or a nitride, it grew no metal, but nothing else either. For 7 precursors, its temperatures of decomposition were a mean 219 K from the published ones (42% of the absolute temperature; +162 K with its sign), or 120 K (23%; +40 K) if their carbon can become graphite, against 85 K for guessing their median. Many of the published ones are only upper bounds, and one is disputed. On the old cases, which are no test of the changes, it grew the metal in 19 of the 24 that did (RPBE in 4, and rev-vdW-DF2 in 2 if every adsorbate crowds every other), and wrongly in 3 of the 11 that didn't. It was off by 78 K (16%; +58 K) in 18 lowest reported temperatures of growth, against 47 K for guessing, and by 267 K (50%; +255 K) in 8 of decomposition, or 126 K (24%; +37 K) with graphite, against 86 K. Temperatures outside 50 to 650 °C count as those ends, and without graphite 9 of the 15 precursors didn't decompose below 650 °C. Most of the processes that grew the metal burn the ligands of Ru, Rh or Ir, and none confirms the model's growth from a chloride, or of a silicide or an aluminide.", "Against the tabulated enthalpies of 26 whole reactions of 12 precursors (halides, carbonyls and RuO₄), for each molecule of precursor, the mean absolute error was 1.57 eV (47% of the mean size) in rev-vdW-DF2, 1.59 (47%) in r²SCAN+rVV10, 1.94 (57%) in optB88-vdW and 1.76 (52%) in RPBE. Every one was too far uphill in every method, so the methods' spread doesn't show this error. VASP repeated three of them in all but RPBE, and was a further 0.05 to 0.36 eV uphill (2% to 13% of the error). In rev-vdW-DF2, 93 differences between them of over 0.3 eV (5.1 on average) were 15% off, and 95% had the right sign. So rev-vdW-DF2 missed our pass mark (0.5 eV and 15%). For 3 that burn two precursors' ligands, the mean absolute error was 5.53 eV (8.9% of the mean size) in rev-vdW-DF2, 4.46 (7.1%) in r²SCAN+rVV10, 5.67 (9.1%) in optB88-vdW and 4.88 (7.8%) in RPBE. So rev-vdW-DF2 missed our pass mark (the same).", "Against 15 barriers of small molecules on Ru, Rh, Ir and NiAl, derived from measurements (three are those of functionals that match molecular beams, one of them RPBE), the mean absolute error was 0.41 eV (46% of the mean size) in rev-vdW-DF2, 0.50 (55%) in r²SCAN+rVV10, 0.35 (39%) in optB88-vdW and 0.16 (18%) in RPBE. On average rev-vdW-DF2 put the 7 from the gas 0.56 eV (77%) too low, the 5 splittings on the surface 0.29 eV (31%) too low and the 3 recombinations 0.28 eV (22%) too high. In rev-vdW-DF2, 29 differences between them of over 0.2 eV (0.87 on average) were 58% off, and 86% had the right sign. So rev-vdW-DF2 missed our pass mark (0.2 eV and 25%, with differences under 50% off and 85% right in sign). RPBE met it. Trends between faces are barely tested. No measured case had a halogen, a precursor or a large ligand, or was on Mo or a silicide.", "Against 9 binding energies of H, O and small molecules on Ru, Rh and Ir, derived from measurements, the mean absolute error was 0.33 eV (29% of the mean size) in rev-vdW-DF2, 0.49 (43%) in r²SCAN+rVV10, 0.33 (29%) in optB88-vdW and 0.29 (25%) in RPBE. In rev-vdW-DF2, all of them were too strong. RPBE's error is mostly that of NH₃ and two alkanes, which it binds too weakly or not at all. In rev-vdW-DF2, 7 differences between them of over 0.2 eV (0.61 on average) were 25% off, and 100% had the right sign. So rev-vdW-DF2 missed our pass mark (0.2 eV and 25%, with differences under 50% off and 85% right in sign). Trends between faces are barely tested. No measured case had a halogen, a precursor or a large ligand, or was on Mo or a compound."], "this_network": {"fragments": 67, "steps": {"with a saddle": 86, "with no saddle on their lowest proposed path": 2, "with an estimated top": 1}, "layers": 13}, "how_steps_are_given": "Each functional's list is the reaction energy and the barrier (electronic, in eV), and log10 of the rate constant per second at 200, 300 and 400 °C. All are for the bare face, and count from reactants that lie apart, so crowding changes them. A rate is the constant times each reactant's coverage, and a landing's is for one site at its dose's pressure. The bonds and the prefactor are rev-vdW-DF2's, and the prefactor goes with the electronic barrier at 300 °C. The lists of fastest steps rank only scissions, chosen transfers and desorption, and not additions or most other reverse steps, which may be faster.", "cycle": {"simulation": "rev-vdW-DF2's at 325 °C", "outcome": "self-limited growth, off the film's composition, with solid C favoured", "its last cycle's balance for each Cu atom, to two figures, without traces but with side reactions, which an endless supply of gas can make huge": "Cu(P(CH3)3)Cp(g) + 3.7 Al(CH3)3(g) → 0.11 Cu9Al4(s) + AlCp(g) + 2.2 AlH(CH3)2(g) + P(CH3)3(g) + 0.57 C2H2(g) + 5.4 CH3(g)", "route": "One closed route along that cycle's net flows, for one unit of Cu9Al4. Others run beside it, so its net reaction needn't be the balance. By rev-vdW-DF2's free energies, about 1e-2 Pa of each by-product would stop it, and the model lets none build up. On balance this route takes up no H2.", "net": {"reaction": "9 Cu(P(CH3)3)Cp(g) + 13 Al(CH3)3(g) → Cu9Al4(s) + 9 AlCp(g) + 9 P(CH3)3(g) + 39 CH3(g)", "electronic energy, and free energy at 200, 300 and 400 °C with each gas at 1 bar, in eV": {"rev-vdW-DF2": [70.37, 44.72, 40.2, 35.76], "r²SCAN+rVV10": [66.16, 40.51, 35.99, 31.56], "optB88-vdW": [69.79, 44.14, 39.63, 35.19], "RPBE": [65.61, 39.97, 35.45, 31.01]}, "agreement": "The functionals agree on the sign at 300 °C, where they differ by up to 4.75 eV, or 13% of its mean size.", "by_other_methods": {"about": "Enthalpy at 298 K, partly from measurement. The gases and the solid's free atoms are in each method, in Gaussians, with rev-vdW-DF2's vibrations. The atoms condense by their elements' measured enthalpies of sublimation (CRC Handbook, 2000), and a compound forms from its elements in rev-vdW-DF2. It has no spin–orbit coupling, whose lowering of a heavy atom would put deposition further downhill. No rate or simulation uses it. Against the tabulated enthalpies of 12 reductions of gaseous halides and oxides by H₂, the mean absolute error was 0.46 eV (20% of the mean size) in ωB97M-V, 0.55 (23%) in ωB97M(2) and 0.35 (15%) in CCSD(T). So ωB97M-V missed our pass mark (0.5 eV and 15%). On the 26 reactions by which the slabs' methods were checked, the mean absolute error was 0.72 eV (21% of the mean size) in ωB97M-V, 0.85 (25%) in ωB97M(2) and 0.32 (9.4%) in CCSD(T). On the 3 that burn ligands, the mean absolute error was 1.68 eV (2.7% of the mean size) in ωB97M-V, 1.68 (2.7%) in ωB97M(2) and 0.32 (2.1%) in CCSD(T) (on the 1 that gave a value). No scored case had Rh or Ir.", "enthalpy_at_25_°C_eV": {"CCSD(T)": 72.05, "ωB97M-V": 69.1, "ωB97M(2)": 73.7}}}, "doses": [{"dose": "Cu(P(CH3)3)Cp", "sum": "9/4 Cu9Al4(s) + 9 Cu(P(CH3)3)Cp(g) → 9 AlCp(g) + 117/4 Cu* + 9 P(CH3)3(g)", "steps": [{"step": "Cu(P(CH3)3)Cp(g) → Cu(P(CH3)3)(Cp)*", "times": "9", "rev-vdW-DF2": [-1.77, 0.0, 3.8, 3.7, 3.7], "r²SCAN+rVV10": [-1.78, 0.0, 3.8, 3.7, 3.7], "optB88-vdW": [-1.93, 0.0, 3.8, 3.7, 3.7], "RPBE": [-0.47, 0.0, 3.2, 2.5, 2.0]}, {"step": "Cu(P(CH3)3)(Cp)* → Cu(P(CH3)3)* + (Cp)*", "times": "9", "rev-vdW-DF2": [-0.89, 0.04, 12.1, 12.2, 12.2], "r²SCAN+rVV10": [-0.95, 0.06, 11.9, 12.0, 12.1], "optB88-vdW": [-0.81, 0.03, 12.2, 12.2, 12.3], "RPBE": [-1.02, 0.01, 12.4, 12.4, 12.4], "bonds_at_the_saddle": "Cu–C 2.60 Å", "log10_prefactor": 12.5}, {"step": "Cu(P(CH3)3)* → Cu* + P(CH3)3*", "times": "9", "rev-vdW-DF2": [0.51, 0.77, 4.7, 6.0, 7.0], "r²SCAN+rVV10": [0.49, 0.94, 2.9, 4.6, 5.8], "optB88-vdW": [0.45, 0.74, 5.0, 6.3, 7.3], "RPBE": [0.7, 0.92, 3.0, 4.7, 5.9], "bonds_at_the_saddle": "Cu–P 2.78 Å", "log10_prefactor": 12.8}, {"step": "P(CH3)3* → P(CH3)3(g)", "times": "9", "rev-vdW-DF2": [1.19, 1.19, 4.4, 6.4, 7.7], "r²SCAN+rVV10": [1.32, 1.32, 3.0, 5.2, 6.8], "optB88-vdW": [1.22, 1.22, 4.0, 6.1, 7.5], "RPBE": [0.5, 0.5, 11.8, 12.5, 12.9], "log10_prefactor": 16.8}, {"step": "1/4 Cu9Al4(s) → 9/4 Cu(s) + Al*", "times": "9", "reaction_energy_eV": {"rev-vdW-DF2": 0.75, "r²SCAN+rVV10": 0.91, "optB88-vdW": 0.67, "RPBE": 0.72}}, {"step": "Al* + (Cp)* → Al(Cp)*", "times": "9", "note": "Its lowest proposed path had no saddle. Any further barrier is the height of a pose on that path over the lowest one.", "rev-vdW-DF2": [0.37, 2.2, 4.0, 5.3], "r²SCAN+rVV10": [0.28, 0.96, 2.5, 4.3, 5.5], "optB88-vdW": [0.37, 0.97, 2.4, 4.2, 5.4], "RPBE": [0.07, 1.06, 1.4, 3.4, 4.8], "log10_prefactor": 12.7}, {"step": "Al(Cp)* → AlCp(g)", "times": "9", "rev-vdW-DF2": [1.29, 1.29, 2.9, 5.1, 6.6], "r²SCAN+rVV10": [1.55, 1.55, 0.1, 2.8, 4.7], "optB88-vdW": [1.28, 1.28, 3.0, 5.2, 6.7], "RPBE": [0.85, 0.85, 7.6, 9.0, 9.9], "log10_prefactor": 16.5}, {"step": "Cu(s) → Cu*", "times": "81/4", "reaction_energy_eV": {"rev-vdW-DF2": 0.4, "r²SCAN+rVV10": 0.4, "optB88-vdW": 0.36, "RPBE": 0.32}}]}, {"dose": "Al(CH3)3", "sum": "13 Al(CH3)3(g) + 117/4 Cu* → 13/4 Cu9Al4(s) + 39 CH3(g)", "steps": [{"step": "Al(CH3)3(g) → Al(CH3)3*", "times": "13", "rev-vdW-DF2": [0.0, 5.0, 4.9, 4.9], "r²SCAN+rVV10": [-1.14, 0.0, 5.0, 4.9, 4.9], "optB88-vdW": [-1.03, 0.0, 5.0, 4.9, 4.9], "RPBE": [0.0, 2.3, 2.1, 2.0]}, {"step": "Al(CH3)3* → Al(CH3)2* + CH3*", "times": "13", "rev-vdW-DF2": [-0.06, 0.16, 9.7, 10.0, 10.2], "r²SCAN+rVV10": [-0.05, 0.1, 10.4, 10.6, 10.7], "optB88-vdW": [-0.02, 0.23, 9.0, 9.4, 9.7], "RPBE": [-0.09, 0.29, 8.4, 8.9, 9.3], "bonds_at_the_saddle": "Al–C 2.66 Å", "log10_prefactor": 11.5}, {"step": "Al(CH3)2* → Al(CH3)* + CH3*", "times": "13", "rev-vdW-DF2": [-0.16, 0.08, 12.0, 12.1, 12.2], "r²SCAN+rVV10": [-0.07, 0.15, 11.3, 11.6, 11.8], "optB88-vdW": [-0.19, 0.06, 12.2, 12.3, 12.4], "RPBE": [-0.34, 0.05, 12.3, 12.4, 12.5], "bonds_at_the_saddle": "Al–C 2.68 Å", "log10_prefactor": 12.8}, {"step": "Al(CH3)* → Al* + CH3*", "times": "13", "rev-vdW-DF2": [-0.18, 0.32, 8.5, 9.1, 9.4], "r²SCAN+rVV10": [-0.04, 0.44, 7.2, 8.0, 8.5], "optB88-vdW": [-0.23, 0.31, 8.6, 9.1, 9.5], "RPBE": [-0.16, 0.45, 7.1, 7.9, 8.5], "bonds_at_the_saddle": "Al–C 2.38 Å", "log10_prefactor": 11.9}, {"step": "CH3* → CH3(g)", "times": "39", "rev-vdW-DF2": [2.27, 2.27, -7.6, -3.6, -0.8], "r²SCAN+rVV10": [2.11, 2.11, -5.8, -2.1, 0.4], "optB88-vdW": [2.3, 2.3, -7.8, -3.8, -1.0], "RPBE": [1.95, 1.95, -4.1, -0.8, 1.6], "log10_prefactor": 16.4}, {"step": "Cu* → Cu(s)", "times": "117/4", "reaction_energy_eV": {"rev-vdW-DF2": -0.4, "r²SCAN+rVV10": -0.4, "optB88-vdW": -0.36, "RPBE": -0.32}}, {"step": "9/4 Cu(s) + Al* → 1/4 Cu9Al4(s)", "times": "13", "reaction_energy_eV": {"rev-vdW-DF2": -0.75, "r²SCAN+rVV10": -0.91, "optB88-vdW": -0.67, "RPBE": -0.72}}]}]}, "competing_reactions": {"fastest_steps_of_each_reactant_and_ligand": {"Cu(P(CH3)3)(Cp)*": [{"step": "Cu(P(CH3)3)(Cp)* → Cu(P(CH3)3)* + (Cp)*", "values": "as above"}, {"step": "Cu(P(CH3)3)(Cp)* + H* → Cu(P(CH3)3)* + CpH*", "note": "Its top isn't a converged saddle, but is held where a learned potential's was.", "rev-vdW-DF2": [-1.32, 9.2, 9.6, 9.9], "r²SCAN+rVV10": [-1.59, 0.09, 10.5, 10.7, 10.8], "optB88-vdW": [-1.19, 0.26, 8.7, 9.2, 9.6], "RPBE": [-1.36, 0.32, 8.1, 8.7, 9.1], "log10_prefactor": 11.5}, {"step": "Cu(P(CH3)3)(Cp)* → Cu(Cp)* + P(CH3)3*", "rev-vdW-DF2": [-0.46, 0.35, 8.8, 9.5, 9.9], "r²SCAN+rVV10": [-0.61, 0.39, 8.4, 9.1, 9.7], "optB88-vdW": [-0.39, 0.36, 8.8, 9.5, 9.9], "RPBE": [-0.67, 0.41, 8.2, 9.0, 9.5], "bonds_at_the_saddle": "Cu–P 2.76 Å", "log10_prefactor": 12.6}, {"step": "Cu(P(CH3)3)(Cp)* → Cu(P(CH3)3)Cp(g)", "rev-vdW-DF2": [1.77, 1.77, -0.3, 2.9, 5.1], "r²SCAN+rVV10": [1.78, 1.78, -0.4, 2.7, 4.9], "optB88-vdW": [1.93, 1.93, -2.0, 1.4, 3.8], "RPBE": [0.47, 0.47, 13.0, 13.1, 13.1], "log10_prefactor": 18.4}], "Al(CH3)3*": [{"step": "Al(CH3)3* → Al(CH3)2* + CH3*", "values": "as above"}, {"step": "Al(CH3)3* → Al(CH3)3(g)", "rev-vdW-DF2": [7.4, 9.1, 10.2], "r²SCAN+rVV10": [1.14, 1.14, 5.8, 7.7, 9.1], "optB88-vdW": [1.03, 1.03, 6.9, 8.7, 9.9], "RPBE": [13.0, 13.1, 13.1], "log10_prefactor": 17.7}], "H2*": [{"step": "H2* → H2(g)", "rev-vdW-DF2": [0.05, 0.05, 11.3, 11.2, 11.2], "r²SCAN+rVV10": [0.05, 0.05, 11.3, 11.3, 11.2], "optB88-vdW": [0.06, 0.06, 11.2, 11.1, 11.1], "RPBE": [-0.01, 0.0, 12.0, 11.8, 11.6], "log10_prefactor": 11.7}, {"step": "H2* → 2 H*", "rev-vdW-DF2": [-0.13, 0.63, 3.9, 4.9, 5.5], "r²SCAN+rVV10": [-0.1, 0.56, 4.7, 5.5, 6.0], "optB88-vdW": [-0.22, 0.68, 3.5, 4.5, 5.2], "RPBE": [-0.07, 0.73, 2.8, 4.0, 4.7], "bonds_at_the_saddle": "H–H 1.10 Å", "log10_prefactor": 10.4}], "P(CH3)3*": [{"step": "P(CH3)3* → P(CH3)3(g)", "values": "as above"}, {"step": "P(CH3)3* → P(CH3)2* + CH3*", "rev-vdW-DF2": [-0.2, 1.59, -3.1, -0.2, 1.8], "r²SCAN+rVV10": [-0.12, 1.73, -4.5, -1.4, 0.8], "optB88-vdW": [-0.27, 1.61, -3.3, -0.4, 1.7], "RPBE": [-0.29, 1.74, -4.6, -1.4, 0.8], "bonds_at_the_saddle": "C–P 2.37 Å", "log10_prefactor": 13.8}], "(Cp)*": [{"step": "(Cp)* → cyclo[CCHCHCHCH]* + H*", "rev-vdW-DF2": [0.01, 1.34, -0.6, 1.6, 3.1], "r²SCAN+rVV10": [-0.12, 1.23, 0.6, 2.6, 4.0], "optB88-vdW": [-0.06, 1.34, -0.6, 1.6, 3.1], "RPBE": [0.08, 1.53, -2.6, -0.1, 1.7], "bonds_at_the_saddle": "C–H 1.56 Å", "log10_prefactor": 13.4}, {"step": "(Cp)* → CHCHCHCHCH*", "rev-vdW-DF2": [0.06, 1.49, -2.7, -0.2, 1.7], "r²SCAN+rVV10": [-0.14, 1.49, -2.7, -0.1, 1.7], "optB88-vdW": [-0.01, 1.4, -1.8, 0.6, 2.3], "RPBE": [0.31, 1.61, -4.0, -1.2, 0.8], "bonds_at_the_saddle": "C–C 2.34 Å", "log10_prefactor": 12.9}], "CH3*": [{"step": "CH3* → CH2* + H*", "rev-vdW-DF2": [-0.02, 1.47, -2.2, 0.3, 2.0], "r²SCAN+rVV10": [-0.15, 1.42, -1.6, 0.7, 2.4], "optB88-vdW": [-0.06, 1.52, -2.7, -0.1, 1.7], "RPBE": [0.11, 1.64, -4.0, -1.2, 0.8], "bonds_at_the_saddle": "C–H 1.74 Å", "log10_prefactor": 13.2}, {"step": "CH3* → CH3(g)", "values": "as above"}]}, "the_precursor_alone": {"about": "One dose and purge of the precursor on the clean face at 400 °C, in rev-vdW-DF2's simulation.", "gases_given_off_less_taken_up_per_nm2": {"Cu(P(CH3)3)Cp(g)": -18, "P(CH3)3(g)": 18, "AlCp(g)": 10, "CpH(g)": 5.4, "H2(g)": 0.18, "C2H2(g)": 0.17}, "left_on_each_nm2": {"Cu*": 7.0, "cyclo[CCCHCHCH]*": 2.8, "C*": 0.098}, "one_of_its_routes": "Cu(P(CH3)3)Cp(g) → Cu(s) + 2/3 CpH(g) + P(CH3)3(g) + 1/3 cyclo[CCCHCHCH]*", "steps": [{"step": "Cu(P(CH3)3)Cp(g) → Cu(P(CH3)3)(Cp)*", "values": "as above"}, {"step": "Cu(P(CH3)3)(Cp)* → Cu(P(CH3)3)* + (Cp)*", "values": "as above"}, {"step": "Cu(P(CH3)3)* → Cu* + P(CH3)3*", "values": "as above"}, {"step": "(Cp)* → cyclo[CCHCHCHCH]* + H*", "times": "1/3", "values": "as above"}, {"step": "cyclo[CCHCHCHCH]* → cyclo[CCCHCHCH]* + H*", "times": "1/3", "rev-vdW-DF2": [0.32, 1.33, 0.8, 3.0, 4.6], "r²SCAN+rVV10": [0.48, 1.56, -1.7, 0.9, 2.8], "optB88-vdW": [0.19, 1.24, 1.8, 3.8, 5.2], "RPBE": [0.36, 1.26, 1.5, 3.6, 5.0], "bonds_at_the_saddle": "C–H 1.60 Å", "log10_prefactor": 14.7}, {"step": "(Cp)* + H* → CpH*", "times": "2/3", "rev-vdW-DF2": [-0.42, 0.64, 5.4, 6.5, 7.3], "r²SCAN+rVV10": [-0.64, 0.68, 5.0, 6.2, 7.0], "optB88-vdW": [-0.39, 0.67, 5.1, 6.3, 7.1], "RPBE": [-0.34, 0.7, 4.8, 6.0, 6.8], "bonds_at_the_saddle": "C–H 1.63 Å", "log10_prefactor": 12.2}, {"step": "CpH* → CpH(g)", "times": "2/3", "rev-vdW-DF2": [1.52, 1.52, 2.3, 5.0, 6.9], "r²SCAN+rVV10": [1.73, 1.73, 0.1, 3.2, 5.3], "optB88-vdW": [1.57, 1.57, 1.8, 4.6, 6.5], "RPBE": [0.62, 0.62, 12.0, 13.0, 13.1], "log10_prefactor": 18.4}, {"step": "P(CH3)3* → P(CH3)3(g)", "values": "as above"}, {"step": "Cu* → Cu(s)", "values": "as above"}]}, "by_thermodynamics": {"about": "Each reactant's most favourable overall reaction by itself or with the film, whatever its rate, among the calculated solids and this network's gases, by rev-vdW-DF2's free energy at 300 °C.", "Cu(P(CH3)3)Cp": {"reaction": "38/3 CuAl2(s) + Cu(P(CH3)3)Cp(g) → 8/3 Al4C3(s) + 41/3 CuAl(s) + AlP(s) + 7 H2(g)", "electronic energy, and free energy at 200, 300 and 400 °C with each gas at 1 bar, in eV": {"rev-vdW-DF2": [-4.44, -8.19, -8.65, -9.12], "r²SCAN+rVV10": [-5.61, -9.37, -9.83, -10.3], "optB88-vdW": [-6.18, -9.93, -10.39, -10.86], "RPBE": [-0.82, -4.57, -5.03, -5.5]}, "agreement": "The functionals agree on the sign at 300 °C, where they differ by up to 5.36 eV, or 63% of its mean size."}, "Al(CH3)3": {"reaction": "3 CuAl2(s) + Al(CH3)3(g) → Al4C3(s) + 3 CuAl(s) + 9/2 H2(g)", "electronic energy, and free energy at 200, 300 and 400 °C with each gas at 1 bar, in eV": {"rev-vdW-DF2": [-0.13, -2.18, -2.44, -2.7], "r²SCAN+rVV10": [-0.29, -2.34, -2.6, -2.87], "optB88-vdW": [-0.52, -2.57, -2.83, -3.1], "RPBE": [1.31, -0.74, -1.0, -1.27]}, "agreement": "The functionals agree on the sign at 300 °C, where they differ by up to 1.83 eV, or 83% of its mean size."}, "H2": "none"}, "decomposition_in_the_gas": {"method": "Single points in Gaussian bases in our DFT code, on PBE0-D3(BJ) structures, for the single steps that a search with the learned potential OrbMol-v2 found likeliest. Saddles have transition-state theory's rates, and bonds that break without one a ceiling, from rejoining at every collision. The rates are for 10 Pa of the vapour in 100 Pa of N2, and are forward ones alone, so less is lost where the products rejoin. Surfaces, chains and routes of several steps aren't counted, and can be far faster. Against 5 measured rates of silanes' and aluminium alkyls' eliminations at high pressure, the rates were off by a mean factor of 18.1 in ωB97M-V, 19.8 in PBE0-D3(BJ) and 86.0 in r²SCAN-D4. As free-energy barriers, in ωB97M-V, 8 differences between them of over 0.2 eV (0.68 on average) were 29% off, and 100% had the right sign. So ωB97M-V missed our pass mark (tenfold, with differences under 50% off and 85% right in sign). No transition metal's rate was checked, nor the slowing at low pressure. These rates aren't in the simulation.", "Cu(P(CH3)3)Cp": {"fastest_at_400_°C": "Cu(P(CH3)3)Cp → CuCp + P(CH3)3", "doubts": ["Some of these results are doubtful; see the notes after them."], "log10 of a ceiling on the calculated channels' forward rate per second at 200, 300 and 400 °C": {"ωB97M-V": [-5.2, -1.2, 1.6], "PBE0-D3(BJ)": [-7.0, -2.7, 0.3], "r²SCAN-D4": [-10.7, -5.7, -2.3], "ωB97M(2)": [-9.4, -4.7, -1.4], "CCSD(T)": [-8.1, -3.6, -0.4]}, "notes_on_the_results": {"doubts": ["ωB97M-V's energy of Cu(P(CH3)3)Cp → CuCp + P(CH3)3 is 26 kJ/mol below CCSD(T)'s 240 (both electronic), so the main value is unsure."]}}, "Al(CH3)3": {"fastest_at_400_°C": "Al(CH3)3 → Al(CH3)2 + CH3", "log10 of a ceiling on the calculated channels' forward rate per second at 200, 300 and 400 °C": {"ωB97M-V": [-21.6, -14.8, -9.9], "PBE0-D3(BJ)": [-18.9, -12.6, -8.1], "r²SCAN-D4": [-17.6, -11.4, -7.1], "ωB97M(2)": [-21.1, -14.3, -9.6], "CCSD(T)": [-20.3, -13.7, -9.0]}}, "H2": {"fastest_at_400_°C": "H2 → 2 H", "log10 of a ceiling on the calculated channels' forward rate per second at 200, 300 and 400 °C": {"ωB97M-V": [-39.8, -31.6, -25.8], "PBE0-D3(BJ)": [-38.0, -30.1, -24.5], "r²SCAN-D4": [-39.4, -31.3, -25.6], "ωB97M(2)": [-39.8, -31.6, -25.8], "CCSD(T)": [-40.2, -31.9, -26.1]}}}}, "simulated_growth": {"about": "Simulated every 25 °C. Growth is the metal's atoms a nm² in the last cycle, and counts from 0.15. It's unlimited, as in chemical vapour deposition, if it's over 30 or if a dose of the precursor by itself still deposits over a quarter as much after 200 to 1,900 s of it, on the shared steps, which lack any traps or routes that this cycle's add. That deposit may then still be changing, by tenfold or more. What one reactant deposits otherwise is named at about that share, and etching is a net loss of the metal. Such rates assume an endless supply of gas. Self-limited growth needn't be saturated, since the cycle may clear the residues that stop a reactant by itself. A window is where growth is self-limited, the metal's share of the deposit is within 9 at.% of the film's, the precursor doesn't go on depositing with its residues, and no foreign solid is named. One is named only if it's favoured at the end of every dose (in unlimited growth, of the precursor's), among the elements and the incomplete set of compounds, nearly all binary, that were calculated. The face also has to hold over one atom a nm² of each of its foreign elements, even if only in whole ligands, so a solid may be favoured within a window too. Of several, the one that gains most for each of its atoms is named, though another may be more stable. Where the cycles swing, and no solid passes that test in all of them, one that passes it in over half of them is named. All four functionals put every checked deposition from a halide, a carbonyl or RuO4 too far uphill, by about half of its enthalpy's mean size, so a lack of growth, or etching, may be false even where they agree.", "doubt": "As the precursor lands, a ligand already lets go of much of its hold on the metal, so its binding includes that, and its first barriers aren't those of the whole molecule. Whether a search finds such a form is partly chance, and can make similar precursors' binding differ by over 2 eV. The precursor's carbon has no sink in the model's main runs, so any that stays shuts the face, and limits the growth by assumption. A lack of deposition by the precursor alone, or a window's upper end, is therefore no sign that it's stable. In the other limit, if its carbon can also become graphite with no barrier, which may be too easy, the precursor alone first goes on depositing at 325 °C in rev-vdW-DF2. Only bare C atoms and chains become graphite, so any other fragments can jam the face, and delay that by over 100 K. At 350 °C in rev-vdW-DF2; 400 °C in optB88-vdW the cycles don't settle, but swing, and their mean is given. Such swings need the model's uniform layer, and may not be real. In rev-vdW-DF2 at 350 to 400 °C a dose converts or removes nearly all of the main solid in the one layer within reach, so with a deeper reach it might go on. Near or below the simulated amounts of Cu* and CH3*, DFT's layers rebuild the face or react, so their saturation is unsure, and a real face may go on reacting.", "rev-vdW-DF2": {"outcomes": {"50 °C": "no growth of CuAl2", "75 to 250 °C": "no growth of CuAl2, with solid C favoured", "275 to 325 °C": "self-limited growth, off the film's composition, with solid C favoured", "350 to 375 °C": "self-limited growth, off the film's composition, with solid C favoured; a dose converts or removes nearly all of the main solid within reach, so the amounts may depend on that assumed depth", "400 to 425 °C": "growth, off the film's composition, with solid C favoured; a dose converts or removes nearly all of the main solid within reach, so the amounts may depend on that assumed depth; the co-reactant by itself, from the clean face, goes on depositing its own metal", "450 to 475 °C": "growth, with solid C favoured; a dose converts or removes nearly all of the main solid within reach, so the amounts may depend on that assumed depth; the co-reactant by itself, from the clean face, goes on depositing its own metal", "500 to 525 °C": "the cycles deposit an excess of the co-reactant's metal, off the film's composition, with solid C favoured; a dose converts or removes nearly all of the main solid within reach, so the amounts may depend on that assumed depth; the co-reactant by itself, from the clean face, goes on depositing its own metal", "550 to 650 °C": "unlimited growth, off the film's composition, with solid C favoured; a dose converts or removes nearly all of the main solid within reach, so the amounts may depend on that assumed depth; the co-reactant by itself, from the clean face, goes on depositing its own metal"}, "°C": [100, 150, 200, 250, 300, 350, 400], "Cu in a cycle": [0.01, 0.073, 0.011, 0, 0.34, 3.3, 8.6], "Al in a cycle": [0, 0, 0, 0, 0.15, 1.6, 8.2], "Cu from the precursor alone, with no sink for its carbon": [0, 0.0062, 0, 0, 0.012, 0, 0], "Cu from the precursor alone, if its residues can form solids, and its carbon graphite, with no barrier": [0, 0.0062, 0, 0.019, 0.12, 1.6, 8.0], "atoms from Al(CH3)3 alone, in one dose after a long exposure of the clean face": [0, 0, 0, 0, 0, 0.36, 3.6], "still_changing_in_the_last_cycle": "150 to 175 and 325 °C", "earlier_cycles_that_did_grow_where_the_last_doesn't,_if_ten_or_more": {"175 °C": 10, "250 °C": 15}, "where_the_layer_swings_from_cycle_to_cycle_so_that_the_last_ones'_mean_is_given": "350 °C", "C left in broken ligands by its first dose": [0.013, 0.86, 8.3, 14, 14, 14, 14], "at_250_°C_where_the_cycles_give_no_growth": {"left_on_each_nm2": {"cyclo[CCCHCHCH]*": 2.7, "CH2*": 2.4, "Cu*": 2.2, "CH*": 0.64}, "most_limiting_step": "None was confirmed. Making AlH(CH3)2* → AlH(CH3)2(g) ten times faster both ways raises the growth a few cycles later from 0.0028 to 0.16, the most of 21 tried that pile up no residue, but that gain fades. Over the last 20 of 200 more cycles the mean growth is 0.00039 with that haste, and 0.011 without. No other step was followed so long."}}, "r²SCAN+rVV10": {"outcomes": {"50 °C": "no growth of CuAl2", "75 to 250 °C": "no growth of CuAl2, with solid C favoured", "275 to 300 °C": "growth, off the film's composition, with solid C favoured; the co-reactant by itself, from the clean face, goes on depositing its own metal", "325 to 350 °C": "growth, off the film's composition, with solid C favoured; a dose converts or removes nearly all of the main solid within reach, so the amounts may depend on that assumed depth; the co-reactant by itself, from the clean face, goes on depositing its own metal", "375 °C": "growth, with solid C favoured; a dose converts or removes nearly all of the main solid within reach, so the amounts may depend on that assumed depth; the co-reactant by itself, from the clean face, goes on depositing its own metal", "400 to 650 °C": "the cycles deposit an excess of the co-reactant's metal, off the film's composition, with solid C favoured; a dose converts or removes nearly all of the main solid within reach, so the amounts may depend on that assumed depth; the co-reactant by itself, from the clean face, goes on depositing its own metal"}, "°C": [100, 150, 200, 250, 300, 350, 400], "Cu in a cycle": [0.023, 0, 0.022, 0.14, 0.36, 8.8, 16], "Al in a cycle": [0, 0, 0.01, 0.074, 0.39, 10, 66], "Cu from the precursor alone, with no sink for its carbon": [0.022, 0, 0, 0, 0.026, 0.014, 0], "Cu from the precursor alone, if its residues can form solids, and its carbon graphite, with no barrier": [0.022, 0, 0, 0.016, 0.015, 0.25, 2.0], "atoms from Al(CH3)3 alone, in one dose after a long exposure of the clean face": [0, 0, 0, 0.039, 0.75, 8.5, 68], "still_changing_in_the_last_cycle": "75, 125, 250 and 300 °C", "earlier_cycles_that_did_grow_where_the_last_doesn't,_if_ten_or_more": {"50 °C": 13, "100 °C": 16, "250 °C": 90}, "C left in broken ligands by its first dose": [0.34, 10, 14, 14, 14, 14, 14], "at_250_°C_where_the_cycles_give_no_growth": {"left_on_each_nm2": {"CH2*": 3.5, "cyclo[CCCHCHCH]*": 2.5, "cyclo[CCHCHCHCH]*": 0.14, "Al*": 0.061}, "most_limiting_step": "None was confirmed. Making Cu(P(CH3)3)(Cp)* → Cu(P(CH3)3)* + (Cp)* ten times faster both ways raises the growth a few cycles later from 0.14 to 0.25, the most of 9 tried that pile up no residue, but that gain fades. Over the last 20 of 200 more cycles the mean growth is 0.14 with that haste, and 0.12 without. No other step was followed so long."}}, "optB88-vdW": {"outcomes": {"50 °C": "no growth of CuAl2", "75 to 250 °C": "no growth of CuAl2, with solid C favoured", "275 °C": "self-limited growth, off the film's composition, with solid C favoured", "300 to 375 °C": "self-limited growth, off the film's composition, with solid C favoured; a dose converts or removes nearly all of the main solid within reach, so the amounts may depend on that assumed depth", "400 to 425 °C": "growth, off the film's composition, with solid C favoured; a dose converts or removes nearly all of the main solid within reach, so the amounts may depend on that assumed depth; the co-reactant by itself, from the clean face, goes on depositing its own metal", "450 to 475 °C": "growth, with solid C favoured; a dose converts or removes nearly all of the main solid within reach, so the amounts may depend on that assumed depth; the co-reactant by itself, from the clean face, goes on depositing its own metal", "500 to 650 °C": "unlimited growth, off the film's composition, with solid C favoured; a dose converts or removes nearly all of the main solid within reach, so the amounts may depend on that assumed depth; the co-reactant by itself, from the clean face, goes on depositing its own metal"}, "°C": [100, 150, 200, 250, 300, 350, 400], "Cu in a cycle": [0.049, 0.064, 0.013, 0.014, 2.1, 5.0, 8.8], "Al in a cycle": [0, 0, 0, 0, 0.33, 2.2, 7.9], "Cu from the precursor alone, with no sink for its carbon": [0.0053, 0, 0.0095, 0.021, 0, 0, 0], "Cu from the precursor alone, if its residues can form solids, and its carbon graphite, with no barrier": [0.0053, 0, 0.012, 0.019, 0.012, 1.6, 10], "atoms from Al(CH3)3 alone, in one dose after a long exposure of the clean face": [0, 0, 0, 0, 0, 0.28, 2.8], "still_changing_in_the_last_cycle": "175 to 225 °C", "earlier_cycles_that_did_grow_where_the_last_doesn't,_if_ten_or_more": {"250 °C": 18}, "where_the_layer_swings_from_cycle_to_cycle_so_that_the_last_ones'_mean_is_given": "375 to 400 °C", "C left in broken ligands by its first dose": [0.014, 0.92, 8.8, 14, 14, 14, 16], "at_250_°C_where_the_cycles_give_no_growth": {"left_on_each_nm2": {"Cu*": 8.9, "CH2*": 2.7, "cyclo[CCCHCHCH]*": 2.4, "CH*": 0.79}, "most_limiting_step": "CH3* → CH3(g), in the dose and purge of Al(CH3)3. Its barrier on the bare face is 2.30 eV. Made ten times faster both ways, it raises the growth a few cycles later from 0.014 to 0.28, the most of 15 tried that pile up no residue. Over the last 20 of 200 more cycles the mean growth is 0.27 with that haste, and 0.014 without."}}, "RPBE": {"outcomes": {"50 to 100 °C": "no growth of CuAl2", "125 to 175 °C": "no growth of CuAl2, with solid C favoured", "200 to 250 °C": "self-limited growth, off the film's composition, with solid C favoured", "275 °C": "no growth of CuAl2, with solid C favoured", "300 °C": "no growth of CuAl2, with solid C favoured; the co-reactant by itself, from the clean face, goes on depositing its own metal", "325 to 500 °C": "growth, off the film's composition, with solid C favoured; the co-reactant by itself, from the clean face, goes on depositing its own metal", "525 to 650 °C": "growth, off the film's composition; the co-reactant by itself, from the clean face, goes on depositing its own metal"}, "°C": [100, 150, 200, 250, 300, 350, 400], "Cu in a cycle": [0, 0.014, 0.22, 0.15, 0.14, 0.18, 1.5], "Al in a cycle": [0, 0, 0.014, 0.068, 1.3, 0.7], "Cu from the precursor alone, with no sink for its carbon": [-0.032, 0, 0.012, 0.024, 0.0062, 0, 0.007], "Cu from the precursor alone, if its residues can form solids, and its carbon graphite, with no barrier": [-0.032, 0, 0.012, 0.025, 0.026, 0.026, 0.27], "atoms from Al(CH3)3 alone, in one dose after a long exposure of the clean face": [0, 0, 0, 0.011, 0.26, 1.5, 2.1], "still_changing_in_the_last_cycle": "200 to 275 °C", "earlier_cycles_that_did_grow_where_the_last_doesn't,_if_ten_or_more": {"175 °C": 22, "275 °C": 69, "300 °C": 42}, "C left in broken ligands by its first dose": [0, 0, 0.1, 1.8, 5.8, 7.1, 7.3], "at_175_°C_where_the_cycles_give_no_growth": {"left_on_each_nm2": {"Cu*": 11, "CH3*": 4.6, "CH*": 0.76}, "most_limiting_step": "CH3* → CH3(g), in the dose and purge of Al(CH3)3. Its barrier on the bare face is 1.95 eV. Made ten times faster both ways, it raises the growth a few cycles later from 0.073 to 0.3, the most of 14 tried that pile up no residue. Over the last 20 of 200 more cycles the mean growth is 0.25 with that haste, and 0.062 without."}}, "rev-vdW-DF2, if every adsorbate crowds every other": {"50 °C": "no growth of CuAl2", "75 to 325 °C": "no growth of CuAl2, with solid C favoured", "350 °C": "no growth of CuAl2, with solid C favoured; the co-reactant by itself, from the clean face, goes on depositing its own metal", "375 to 525 °C": "growth, off the film's composition, with solid C favoured; the co-reactant by itself, from the clean face, goes on depositing its own metal", "550 °C": "the cycles deposit an excess of the co-reactant's metal, off the film's composition, with solid C favoured; a dose converts or removes nearly all of the main solid within reach, so the amounts may depend on that assumed depth; the co-reactant by itself, from the clean face, goes on depositing its own metal", "575 to 650 °C": "the cycles deposit an excess of the co-reactant's metal, off the film's composition; a dose converts or removes nearly all of the main solid within reach, so the amounts may depend on that assumed depth; the co-reactant by itself, from the clean face, goes on depositing its own metal"}}, "one_simulated_cycle": {"about": "Cycle 100 of rev-vdW-DF2's simulation at 325 °C, on each nm². Only the largest amounts are given.", "doses": [{"dose": "Cu(P(CH3)3)Cp", "gases_given_off_less_taken_up": {"AlCp(g)": 0.91, "Cu(P(CH3)3)Cp(g)": -0.91, "P(CH3)3(g)": 0.91, "C2H2(g)": 0.067, "H2(g)": 0.059}, "left_after_its_purge": {"cyclo[CCCHCHCH]*": 2.4, "Cu*": 2.3, "CH*": 0.95, "CH2*": 0.12}, "change_in_solids": {"Cu3Al(s)": 0.76, "Cu9Al4(s)": -0.38, "CuAl(s)": -0.068, "Cu(s)": 0.053}}, {"dose": "Al(CH3)3", "gases_given_off_less_taken_up": {"CH3(g)": 4.9, "Al(CH3)3(g)": -3.3, "AlH(CH3)2(g)": 2.0, "C2H2(g)": 0.32, "H2(g)": 0.08, "CH4(g)": 0.012}, "left_after_its_purge": {"cyclo[CCCHCHCH]*": 2.4, "CH*": 1.3, "Cu*": 0.3, "Al*": 0.062, "CH2*": 0.054}, "change_in_solids": {"Cu3Al(s)": -0.76, "Cu9Al4(s)": 0.47, "CuAl(s)": 0.075, "Cu(s)": -0.052}}, {"dose": "H2", "gases_given_off_less_taken_up": {"H2(g)": -0.12, "C2H2(g)": 0.12}, "left_after_its_purge": {"cyclo[CCCHCHCH]*": 2.4, "CH*": 1.0, "Cu*": 0.3, "Al*": 0.061}, "change_in_solids": {}}]}, "simulated_window_up_to_400_°C": {"rev-vdW-DF2": "none", "r²SCAN+rVV10": "none", "optB88-vdW": "none", "RPBE": "none", "agreement": "No functional has one.", "rev-vdW-DF2, if every adsorbate crowds every other": "none", "self-limited growth, without the window's other conditions": {"rev-vdW-DF2": "275 to 375 °C", "r²SCAN+rVV10": "none", "optB88-vdW": "275 to 375 °C", "RPBE": "200 to 250 °C"}}}